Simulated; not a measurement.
{"formula": "LaPt2", "space_group": "Fd-3m", "property": "relaxed structure and ground state", "method": {"name": "optB88-vdW", "program": "VASP 6.6.1", "in_general": "The crystal is relaxed with density functional theory in VASP, a plane-wave PAW code, using optB88-vdW, a nonlocal van der Waals functional, with spin. DFT starts from a learned potential's guess (PET-MAD or PET-OMat) where that lies near the starting structure, and from the starting structure too where the guess goes far. A few collinear magnetic orders are tried wherever a moment survives, and the relaxation keeps the starting symmetry unless such an order lowers it. All this is at 0 K, for perfectly ordered crystals, without zero-point energy, spin–orbit coupling or a Hubbard U. VASP gives the energies, forces and stresses, and our own optimiser moves the atoms and the cell, with the stress corrected for the finite cutoff."}, "values": {"volume_Å3_per_atom": 20.28, "density_g_per_cm3": 14.44, "formation_energy_eV_per_atom": -1.125, "band_gap_eV": 0.0, "magnetic_order": "none"}, "structure": {"origin_choice": 2, "cell": {"a": 7.866}, "sites": [["La", "8a", 0.125, 0.125, 0.125], ["Pt", "16d", 0.5, 0.5, 0.5]], "relaxed_in": "optB88-vdW", "starting_structure": "a measured one from the Crystallography Open Database", "before_relaxation": {"space_group": "Fd-3m", "origin_choice": 2, "cell": {"a": 7.781}, "sites": [["La", "8a", 0.125, 0.125, 0.125], ["Pt", "16d", 0.5, 0.5, 0.5]]}}, "measured": ["Measured at an unlisted temperature: a = 7.781 Å (Erdmann and Keller, Journal of Solid State Chemistry 7, 40, 1973; COD 1523578). The relaxed volume is 3.3% larger."], "notes_on_the_results": {"notes": ["Relaxed LaPt₂: space group Fd-3m, 6 atoms in the primitive cell, 20.28 Å³ per atom, 14.44 g/cm³", "Neighbours: La has 12 Pt at 3.26 Å and 4 La at 3.41 Å. Pt has 6 Pt at 2.78 Å and 6 La at 3.26 Å [icosahedron].", "Formation energy: −1.125 eV per atom, from double hcp La (space group P6_3/mmc) and fcc Pt (space group Fm-3m).", "Magnetism: no moments. No lower state came from starting with parallel spins.", "Band gap (optB88-vdW): none, so it is a metal. The density of states at the Fermi level, averaged over about 0.1 eV, is 0.32 per eV per atom."]}, "run_times": {"this_calculation": ["VASP, optB88-vdW single point, 4 runs (6 atoms): from 31 s (6×6×6 k-mesh, light settings) to 1.7 min (6×6×6 k-mesh, spin-polarised, light settings) on 16 vCPUs, summing to 4.3 min.", "The learned potential PET-OMat, finite-difference Hessian to precondition DFT's relaxation (6 atoms): 9 s on 4 vCPUs (AMD EPYC).", "VASP, optB88-vdW relaxation (6 atoms, 6×6×6 k-mesh, 3 steps): 65 s on 16 vCPUs (AMD EPYC).", "VASP, optB88-vdW single point with band energies (6 atoms, 7×7×7 k-mesh, bands at 45 k-points): 1.8 min on 16 vCPUs (Intel Xeon).", "Together these used 1.9 vCPU-hours."]}}